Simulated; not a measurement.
{"formula": "YScPd4Al2", "space_group": "P-6m2", "property": "optical response and colour of a metal", "method": {"name": "r²SCAN", "program": "dft", "known_error": "In our tests on 21 metals, its reflectance near 633 nm missed the measured one by 4 percentage points in the median, but by 19 to 28 in copper, TiN and AuAl₂, and in an earlier test by 38 in VN."}, "notes": ["The spectrum is that of independent particles, without local fields or spin–orbit coupling. The free electrons' damping isn't calculated, but taken as 0.1 eV. The transitions between bands are smeared by 0.1 eV, and their lifetimes, which would smooth peaks and dips, are left out.", "A reflectance is a flat surface's at normal incidence, and the colour is that of its mirror reflection in daylight. They and ε are means over polarisations. The film is free-standing and has that mean ε, and the sunlight is AM1.5G. The sphere is far smaller than the wavelength, and a value for a range is a mean over photon energy. The dip is the lowest clear local minimum from 390 to 750 nm, and its place is only rough.", "The lowest plasmon is taken as the first energy at which ε₁ rises through zero with an ε₂ under 2, or under 5 if that zero is sharp. The strongest peak of energy loss can lie far higher. Over 8 eV ε₁ often grazes zero, so the plasmon can be many eV wide, and another zero could have counted. Its energy hasn't been tested against measurement."], "structure": {"cell": {"a": 4.303, "c": 8.899}, "sites": [["Y", "1a", 0, 0, 0], ["Sc", "1d", "1/3", "2/3", 0.5], ["Pd", "2g", 0, 0, 0.3405], ["Pd", "2h", "1/3", "2/3", 0.1783], ["Al", "2i", "2/3", "1/3", 0.2629]], "relaxed_in": "r²SCAN", "starting_structure": "a calculated one from the Open Quantum Materials Database"}, "values": {"unscreened_plasma_energy_of_free_electrons_eV": 4.88, "least_unscreened_plasma_energy_over_polarisations_eV": 3.74, "polarisation_of_plasmon_and_onset": "across c", "lowest_plasmon_eV": 12.74, "interband_onset_eV": null, "reflectance_percent": {"450 nm": 44, "550 nm": 35, "633 nm": 59, "650 nm": 62}, "permittivity_at_633_nm": {"ε1": -3.9, "ε2": 8.2}, "dip_in_reflectance": {"wavelength_nm": 530, "reflectance_percent": 32}, "interband_ε2": {"0.5 eV": 93, "0.75 eV": 34, "1 eV": 21, "1.25 eV": 14, "1.5 eV": 10, "2 eV": 7.8, "3 eV": 11, "5 eV": 7.0}, "plasmonic_quality_−ε1/ε2_at_633_nm": 0.48, "colour_CIELAB": {"L*": 70, "a*": 19, "b*": -2, "C*": 19}, "sunlight_absorbed_by_an_opaque_piece_percent": 38, "daylight_through_a_10_nm_film_percent": 48, "width_of_hyperbolic_range_eV": 0.0, "absorption_of_a_small_sphere_in_water_um2_per_um3": {"400 to 700 nm": 24, "700 to 1350 nm": 5.2}, "mean_interband_ε2_from_800_to_2500_nm": 28}, "ground_state": {"method": "r²SCAN", "program": "dft", "energy_above_hull_meV_per_atom": 23, "magnetic_order": "none"}, "notes_on_the_results": {"notes": ["The free electrons' plasma energy is 4.88 eV (5.4 across c and 3.7 along c). The plasmon is given for light polarised across c, where the crystal conducts best. That polarisation's ε₁ first rises through zero at 2.26 eV, but with an ε₂ of 5.1 that is too damped to count as a plasmon. The lowest zero that is sharp, or has little loss, is the plasmon at 12.74 eV.", "Up to 8 eV, the mean ε₂ of the transitions between bands has local peaks of 12 at 2.8 eV and 4.6 at 6.9 eV. For light polarised across c, the ε₂ of the transitions between bands is already over 1 at 0.3 eV, the lowest energy that is looked at, so no onset is given. A clear window, in which it stays under 1 just above the plasmon, is looked for only where the plasmon lies under 5 eV.", "At 633 nm, by axis, ε is −6.2 + 5.1i across c and 0.65 + 14i along c. Depending on the polarisation, it reflects 65% across c and 47% along c, a contrast of 17 points by the unrounded values.", "Between 0.5 and 5 eV, a small sphere of it in water absorbs with its most prominent peak at 2.12 eV, where its cross-section for each volume is 37 μm² per μm³ and ε is −3.1 + 4.8i for the polarisation that absorbs most. By 5 eV that cross-section has risen further, to 66. The sphere's plasmon needs ε₁ near −3.5 and a small ε₂.", "From 6.20 eV to 7.05 eV, ε₁ is negative for one polarisation and positive for another, and that is the widest of several such stretches. But to count as hyperbolic it has to be larger in size than ε₂ in both, and no such range is 0.05 eV wide. Within that stretch it comes nearest at 6.53 eV, where ε is −0.73 + 3.4i across c and 0.85 + 4.1i along c."]}, "run_times": {"this_property": ["r²SCAN single point with independent-particle optics (8 atoms, 500 k-points, 125 bands, k·p interpolation between the k-points): 70 s on 4 vCPUs (AMD EPYC)."]}}